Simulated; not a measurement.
{"film": "amorphous SiOCN with 11% H", "gas": "O₂", "method": "Plane-wave PAW DFT in VASP 6.6.1, at Γ, in fixed periodic cells with one neutral molecule or atom of the gas. The learned potential PET-MAD-S 1.6, with D3, proposed the sites and paths, and chose the optimiser's steps. It knows no spin, so it was shown N₂ in place of O₂. The search can therefore miss places where O₂ takes an electron from the film or reacts with it. Any structure here was then relaxed on r²SCAN+rVV10's own forces, with a cutoff of 400 eV and VASP's standard PAW datasets for most non-metals. Those settings also gave the vibrations, and leave multiple bonds such as N₂'s about 1% too long. Energies are single points at those structures, with more accurate datasets and a cutoff of 600 eV, in r²SCAN+rVV10, rev-vdW-DF2, PBE0-D3(BJ) and r²SCAN. The last lacks long-range dispersion, and any of them may prefer another site or path than the first's. O₂ is held in its triplet. Energies have no zero-point or thermal term, unless they say so.", "cells": "The film is modelled by 5 periodic cells, with no surface, which were chosen from 12 for a low energy and a wide gap. Each was built from chosen groups, with no dangling bond, by Wooten, Winer and Weaire's bond switching on our own rough springs, at a chosen 2.25 g/cm³, so its chemistry is assumed, and a deposited film has more defects. The learned potential PET-MAD-S 1.6 then relaxed each, with or without a brief anneal, and kept whichever of 40 or more local disturbances lowered it, and r²SCAN+rVV10 relaxed it to zero stress. This case tried 5 of them, with their atoms relaxed again in VASP.", "check_against_measurements": "This case has no verdict of its own. r²SCAN+rVV10's medians, with zero-point energy, were compared with measurements by marks that were set beforehand. For He, Ne, H₂, O₂, Ar and N₂ in plain, melt-quenched amorphous SiO₂ they're 0.07 eV from silica glass's heats of solution on average, and five bind too strongly. That passes the mark of 0.1 eV, but is 64% of their mean size, so it shows little more than that they're small. SiO₂ of ordinary density that was built by bond switching does the same.", "known_errors": "These are in r²SCAN+rVV10, with percentages of the values' mean size. A case's cells scatter by 0.12 eV (33%) on average, as a standard deviation, so a median of five is itself rough. In cells of 22 films, nearly all of light elements, eight k-points, relaxing at the final settings, or single points in a second code (our DFT code) each moved the value by at most 0.006 eV (under 2%) on average, as did eight copies of the cell with one molecule, in the learned potential. A harder search from another seed found a site more than 0.05 eV lower in 1 of 30 cells, by 0.38 eV (57% of that one).", "film_alone": {"atoms_in_a_cell": {"Si": 40, "O": 40, "N": 18, "C": 10, "H": 14}, "density_g_per_cm3": 2.34, "median_gap_at_Γ_eV": {"r²SCAN+rVV10": 4.68, "rev-vdW-DF2": 4.05, "PBE0-D3(BJ)": 6.46, "r²SCAN": 4.78}}, "definitions": "A cell's energy of solution is that of moving one molecule or atom from the vacuum to the lowest site found in that cell, and is negative where it binds. The gas has to stay whole, with no new covalent bond, though it may bind to a metal's ion, and H₂O, NH₃, HF and H₂ to any cation. The potential relaxed it from dozens of starts in each cell, and r²SCAN+rVV10 from the lowest few of those. A real film also has rare sites that cells so small lack, which could hold the first of a gas more tightly. The gas's vibrations are harmonic, with the film held. One whose force constant is negative or under 0.05 eV/Å² is listed as soft, and is raised to that wherever it's used. The film's strain energy is that of its atoms as they stand, with the gas taken away, minus the relaxed film's. Two of the film's atoms count as bonded up to 0.33 Å beyond their covalent radii's sum, but not a metal to a metal, Si or Ge, nor two cations that only share an edge. A bond is listed as broken or made only if their distance also changes by more than 0.5 Å.", "cells_with_a_value": 5, "free_gas_in_r²SCAN+rVV10": {"bonds_Å": [1.224], "wavenumbers_per_cm": [1640]}, "median_energy_of_solution_eV": {"r²SCAN+rVV10": -0.31, "rev-vdW-DF2": -0.28, "PBE0-D3(BJ)": -0.23, "r²SCAN": -0.11}, "methods_with_dispersion_agree": {"on_the_sign": true, "spread_eV": 0.08, "as_a_percent_of_r²SCAN+rVV10's": 26}, "r²SCAN+rVV10's_median_with_the_gas's_zero-point_energy_eV": -0.29, "by_cell": {"cell 1": {"energy_above_the_free_gas_eV": {"r²SCAN+rVV10": -0.31, "rev-vdW-DF2": -0.27, "PBE0-D3(BJ)": -0.22, "r²SCAN": -0.09}, "r²SCAN+rVV10": {"zero-point_energy_above_the_free_gas's_eV": 0.02, "gas's_wavenumbers_per_cm": ["soft", 50, 70, 80, 80, 1630], "gas's_bonds_Å": [1.226], "nearest_contacts_Å": "O···H 2.66, O···H 2.78, O···O 3.12, O···O 3.13, O···O 3.15, O···O 3.17", "gas's_Bader_charge": -0.02, "gas's_share_of_its_free_spin": 0.99, "from_its_centre_to_the_untouched_film's_nearest_atom_Å": 2.8, "film's_largest_move_Å": "H 0.01", "film's_strain_energy_eV": 0.0, "film's_bonds_changed": "none", "gas's_atoms_from_its_centre_Å": "O 0.23 0.12 0.56; O -0.23 -0.12 -0.56", "film's_atoms_within_4_Å_of_that_centre": "H -0.68 2.62 0.70; H -2.80 0.81 -1.04; O 1.53 2.27 -1.53; O -0.92 -2.95 0.92; O 3.17 0.44 -0.59; N -1.54 2.91 1.15; O -1.82 -2.66 -1.46; N 1.42 -2.33 2.35; Si -0.26 -2.73 2.36; O 2.85 -2.23 0.02; O -1.12 -1.53 3.11; O -2.40 -0.60 -2.79; Si 3.10 1.97 -1.14; O -0.13 -1.54 -3.64; H 1.14 0.64 3.73"}}, "cell 2": {"energy_above_the_free_gas_eV": {"r²SCAN+rVV10": -0.32, "rev-vdW-DF2": -0.3, "PBE0-D3(BJ)": -0.26, "r²SCAN": -0.12}, "r²SCAN+rVV10": {"zero-point_energy_above_the_free_gas's_eV": 0.02, "gas's_wavenumbers_per_cm": [40, 50, 60, 70, 80, 1630], "gas's_bonds_Å": [1.225], "nearest_contacts_Å": "O···H 2.56, O···H 2.58, O···H 2.89, O···O 3.12, O···O 3.16, O···N 3.34", "gas's_Bader_charge": -0.02, "gas's_share_of_its_free_spin": 0.99, "from_its_centre_to_the_untouched_film's_nearest_atom_Å": 2.92, "film's_largest_move_Å": "H 0.02", "film's_strain_energy_eV": 0.0, "film's_bonds_changed": "none", "gas's_atoms_from_its_centre_Å": "O 0.23 -0.38 -0.42; O -0.23 0.38 0.42", "film's_atoms_within_4_Å_of_that_centre": "H 1.04 -2.72 0.23; H -0.51 1.55 -2.44; H 2.68 -0.28 -1.23; O -2.94 -0.02 -1.06; O -0.07 -0.76 3.37; N 2.43 -1.00 2.42; Si 1.39 -0.04 3.40; C -1.37 1.50 -3.12; N 0.73 -3.66 0.02; N 1.16 1.67 3.17; Si -2.69 0.31 -2.64; H 3.20 -0.52 1.96; O -3.09 1.97 1.13; O 0.24 -0.39 -3.83; N 3.53 -0.41 -1.78"}}, "cell 3": {"energy_above_the_free_gas_eV": {"r²SCAN+rVV10": -0.33, "rev-vdW-DF2": -0.3, "PBE0-D3(BJ)": -0.26, "r²SCAN": -0.12}, "r²SCAN+rVV10": {"zero-point_energy_above_the_free_gas's_eV": 0.02, "gas's_wavenumbers_per_cm": ["soft", 40, 60, 70, 80, 1640], "gas's_bonds_Å": [1.224], "nearest_contacts_Å": "O···H 2.99, O···H 3.10, O···H 3.14, O···O 3.21, O···O 3.24, O···O 3.28", "gas's_Bader_charge": -0.02, "gas's_share_of_its_free_spin": 0.99, "from_its_centre_to_the_untouched_film's_nearest_atom_Å": 3.26, "film's_largest_move_Å": "H 0.02", "film's_strain_energy_eV": 0.0, "film's_bonds_changed": "none", "gas's_atoms_from_its_centre_Å": "O 0.17 0.54 0.23; O -0.17 -0.54 -0.23", "film's_atoms_within_4_Å_of_that_centre": "O 0.21 0.82 -3.14; O -3.05 1.12 0.26; O 2.27 -1.99 1.28; H -2.86 -1.44 1.13; O 0.50 -1.36 3.09; H -2.85 -1.83 -0.57; O 3.25 -0.89 -0.90; H -0.37 1.53 3.12; Si 1.23 -2.61 2.35; O 0.87 -1.60 -3.34; Si 3.06 -2.29 -0.10; H -1.94 -1.65 -3.02; C -3.35 -2.08 0.37"}}, "cell 4": {"energy_above_the_free_gas_eV": {"r²SCAN+rVV10": -0.3, "rev-vdW-DF2": -0.27, "PBE0-D3(BJ)": -0.23, "r²SCAN": -0.11}, "r²SCAN+rVV10": {"zero-point_energy_above_the_free_gas's_eV": 0.02, "gas's_wavenumbers_per_cm": ["soft", 50, 60, 80, 80, 1640], "gas's_bonds_Å": [1.224], "nearest_contacts_Å": "O···H 2.52, O···H 2.75, O···O 3.10, O···O 3.11, O···O 3.22, O···H 3.30", "gas's_Bader_charge": -0.02, "gas's_share_of_its_free_spin": 0.99, "from_its_centre_to_the_untouched_film's_nearest_atom_Å": 2.77, "film's_largest_move_Å": "H 0.03", "film's_strain_energy_eV": 0.0, "film's_bonds_changed": "none", "gas's_atoms_from_its_centre_Å": "O 0.09 -0.43 -0.42; O -0.09 0.43 0.42", "film's_atoms_within_4_Å_of_that_centre": "H 1.62 2.25 0.04; O -1.08 -1.77 2.37; O 1.86 -1.76 1.92; O -2.54 -2.04 -0.15; H -0.52 -2.44 -2.19; N 3.38 -0.51 0.10; H -3.28 1.25 0.35; N 2.62 2.43 0.11; H -3.13 1.42 -1.41; Si 3.51 1.11 0.86; O 2.86 0.83 2.33; C -3.66 0.89 -0.61; Si -3.69 -0.95 -0.63; H -1.84 0.39 -3.40; Si -0.83 -0.83 3.72; Si 3.20 -1.96 1.07; O 0.32 -3.80 1.09; N -1.44 -2.83 -2.38; O -1.96 0.32 3.46"}}, "cell 5": {"energy_above_the_free_gas_eV": {"r²SCAN+rVV10": -0.3, "rev-vdW-DF2": -0.28, "PBE0-D3(BJ)": -0.23, "r²SCAN": -0.1}, "r²SCAN+rVV10": {"zero-point_energy_above_the_free_gas's_eV": 0.02, "gas's_wavenumbers_per_cm": ["soft", 40, 60, 70, 80, 1630], "gas's_bonds_Å": [1.225], "nearest_contacts_Å": "O···H 2.54, O···N 3.19, O···N 3.26, O···N 3.26, O···O 3.26, O···N 3.33", "gas's_Bader_charge": -0.03, "gas's_share_of_its_free_spin": 0.99, "from_its_centre_to_the_untouched_film's_nearest_atom_Å": 2.95, "film's_largest_move_Å": "H 0.15", "film's_strain_energy_eV": 0.0, "film's_bonds_changed": "none", "gas's_atoms_from_its_centre_Å": "O -0.50 0.32 0.13; O 0.50 -0.32 -0.13", "film's_atoms_within_4_Å_of_that_centre": "H -0.47 2.86 0.25; O 2.17 2.13 1.56; N -1.25 -3.21 -0.17; O 0.50 -1.48 3.08; O 0.01 1.92 2.92; N 2.90 -1.17 1.80; N -1.03 3.45 0.86; N 3.73 0.50 -0.21; O 0.96 -3.36 -1.49; Si -1.32 2.69 2.38; Si 1.83 -2.26 2.55; N 3.12 -2.17 -0.73; H -2.27 -3.17 -0.16; O -2.60 1.69 2.41; Si 1.61 1.89 3.07"}}}, "run_times": ["r²SCAN+rVV10 relaxation and vibrations of the free gas, in VASP (2 atoms): 442 s on 16 vCPUs (AMD EPYC).", "single points in r²SCAN+rVV10, then rev-vdW-DF2, then r²SCAN, then PBE0-D3(BJ), in VASP, 16 runs (2 to 124 atoms): 340 to 3,143 s each on 16 vCPUs (AMD EPYC, Intel Xeon).", "r²SCAN+rVV10 relaxation of the film alone, in VASP, 8 runs (122 atoms): 182 to 794 s each on 16 vCPUs (AMD EPYC, Intel Xeon).", "the search for sites and paths with the learned potential PET-MAD-S 1.6, 5 runs (124 atoms): 2,773 to 6,941 s each on 16 vCPUs (AMD EPYC, Intel Xeon).", "r²SCAN+rVV10 relaxation of the gas at a site, in VASP, 17 runs (124 atoms): 476 to 3,166 s each on 16 vCPUs (AMD EPYC, Intel Xeon).", "r²SCAN+rVV10 search for the saddle at a top, in VASP, 10 runs (124 atoms): 685 to 1,764 s each on 16 vCPUs (AMD EPYC, Intel Xeon).", "r²SCAN+rVV10 relaxations from both sides of the highest top, in VASP, 5 runs (124 atoms): 1,810 to 4,630 s each on 16 vCPUs (AMD EPYC, Intel Xeon).", "single points in r²SCAN+rVV10, in VASP, 10 runs (122 atoms): 289 to 450 s each on 16 vCPUs (AMD EPYC, Intel Xeon).", "r²SCAN+rVV10 vibrations of the gas in the held film, in VASP, 10 runs (124 atoms): 1,142 to 2,875 s each on 16 vCPUs (AMD EPYC, Intel Xeon)."]}